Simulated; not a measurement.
{"formula": "Ba3Pt2Zn3", "space_group": "Cmcm", "property": "orbital make-up of the electronic states", "method": {"name": "r²SCAN, with Löwdin's projections of the states", "program": "our DFT code", "known_error": "In our tests on 61 crystals, our DFT code and VASP agreed within 0.05 eV on a centre and 1 point on a share nine times in ten, but another choice of orbitals often changes a share by 10 to 60% of itself, and typically moves a centre by 0.1 eV, or by 0.3 for an early metal's d and 0.7 for a metal's p."}, "notes": ["Our DFT code projects the states on free atoms' orbitals, made orthogonal by Löwdin's method, and our own script averages over energy, so counts and shares are approximate.", "A shell's centre is the mean energy of the middle 80% of its filled states, over all its element's atoms, and its marks are the means around their 10% and 90% points. Its count includes its share of the bonds, so a formally empty shell has one too.", "In our tests against measurement (in arXiv:1505.05245 and arXiv:2007.11150), r²SCAN put the d states of Zn and Cd 1.6 to 3.2 eV too high.", "Energies are from the Fermi level, and states are counted down to −12 eV, or −17 for Ba 5p and Zn 3d. A shell may have gaps between its marks, so its centre is a mean and needn't be a level. Weight in a distant band can pull a mark far out, and the centre too.", "Densities of states are of both spins, and are converged to about 5%, except beside narrow peaks and in dips. Those at the Fermi level are averaged over about 0.1 eV, so beside a steep edge they take in its tail.", "The empty d shell of Ba is projected on for the shares, and not for the counts.", "The d shell of Ba is wide enough to take in part of the neighbours' states, so its weight at the Fermi level can be too high.", "These states are calculated without spin–orbit coupling, which would split Ba 5p and Pt 5d."], "caution": "Some of these results are doubtful; see the notes after them.", "values": {"filled_shells": {"Ba 5p": {"electrons_per_atom": 6.0, "centre_eV": -13.99, "lower_mark_eV": -14.2, "upper_mark_eV": -13.8}, "Pt 5d": {"electrons_per_atom": 9.5, "centre_eV": -2.95, "lower_mark_eV": -3.9, "upper_mark_eV": -2.3}, "Zn 3d": {"electrons_per_atom": 10.0, "centre_eV": -7.45, "lower_mark_eV": -7.6, "upper_mark_eV": -7.3}}, "states_at_the_fermi_level_per_eV_per_atom": 0.57, "mean_states_per_eV_per_atom_in_ranges_from_the_fermi_level": {"−1.5 to 0 eV": 0.34, "−0.3 to 0 eV": 0.47, "0 to 0.3 eV": 0.56, "0 to 1.5 eV": 0.85}, "shares_at_the_fermi_level_percent": {"Ba 5d": 52, "Pt 5d": 6, "the rest": 41}, "states_at_the_fermi_level_per_eV_per_atom_of_its_element": {"Ba 5d": 0.8, "Pt 5d": 0.15, "Zn 3d": 0.007}}, "structure": {"cell": {"a": 4.391, "b": 12.096, "c": 17.033}, "sites": [["Ba", "4c", 0, 0.0592, 0.25], ["Ba", "8f", 0, 0.3528, 0.0884], ["Pt", "8f", 0, 0.3501, 0.6191], ["Zn", "4c", 0, 0.7598, 0.25], ["Zn", "8f", 0, 0.0767, 0.0572]], "relaxed_in": "r²SCAN", "starting_structure": "a calculated one from the Alexandria database"}, "ground_state": {"method": "r²SCAN", "program": "our DFT code", "energy_above_hull_meV_per_atom": 20, "magnetic_order": "none"}, "notes_on_the_results": {"notes": ["Within 1.5 eV of the Fermi level the density of states, per eV and atom and averaged over about 0.1 eV, is highest (1.08) at +1.40 eV. Within 1.5 eV of the Fermi level it is lowest (0.19) at −1.10 eV.", "The rest of the states lies in shells that aren't named, such as most elements' outer s, or in no orbital, as between the atoms. At the Fermi level it is so large that the named shells are a poor description. Most metals' empty p shells aren't projected on, so their neighbours' counts and shares take in part of that weight."]}, "run_times": {"this_property": ["Our DFT code, r²SCAN single point with density of states, 2 runs (16 atoms, 243 k-points, 1,024-point k-mesh for the density of states): 90 s to 2.1 min each on 16 vCPUs (AMD EPYC).", "Of these, the runs added for the analysis of the shells (methods run: r²SCAN) used 24 vCPU-minutes.", "Of these, the runs added for the analysis of the Fermi level (methods run: r²SCAN) used 34 vCPU-minutes.", "A calculation may also rest on runs that weren't added for it."]}}